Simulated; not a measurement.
{"formula": "HfNb2", "space_group": "I4/mmm", "property": "Bader charges", "method": {"name": "r²SCAN, with Bader's analysis of the density", "program": "our DFT code", "known_error": "In our tests on over 100 crystals, our DFT code's and VASP's mean charges of an element differed by 0.01 e in the median, and by about 0.3 e at most, in perchlorates, where our DFT code's match a calculation with all the electrons."}, "notes": ["A Bader charge is not an oxidation state: in a salt it's usually smaller, and in an alloy it also counts how the atoms share the space.", "Our own script averages the atoms' charges, and gives any maximum of the density on a bond between two like atoms of a non-metal or metalloid to those atoms.", "Electrons between the atoms, as in an electride, count as an atom's unless the density has a maximum there.", "The values leave out spin–orbit coupling."], "structure": {"cell": {"a": 3.374, "c": 10.237}, "sites": [["Hf", "2a", 0, 0, 0], ["Nb", "4e", 0, 0, 0.3184]], "relaxed_in": "r²SCAN", "starting_structure": "a calculated one from the Alexandria database"}, "values": {"mean_charges_e": {"Hf": 0.71, "Nb": -0.36}, "mean_basin_volumes_Å3": {"Hf": 18.0, "Nb": 20.1}}, "ground_state": {"method": "r²SCAN", "program": "our DFT code", "energy_above_hull_meV_per_atom": 42, "magnetic_order": "none"}, "notes_on_the_results": {"notes": ["The remaining notes are on the crystal's structure and ground state.", "Another structure of this formula, one from OQMD in space group P6_3/mmc, lies 15 meV per atom below the crystal."]}, "run_times": {"this_property": ["Our DFT code, r²SCAN single point with Bader charges (3 atoms, 4,000 k-points): 31 s on 4 vCPUs (Intel Xeon)."]}}